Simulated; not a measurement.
{"formula": "LiTmSiO4", "space_group": "Pnma", "property": "relaxed structure and formation energy", "method": {"name": "r²SCAN", "program": "our DFT code", "known_error": "On compounds of trivalent lanthanides with 4f in the core in our tests, it missed measured volumes by 1.5% and five formation enthalpies by 0.1 eV per atom on average. Its competing phases and elements may have used any of our builds. Put on one zero, their energies agreed within 0.13 meV per atom in nine of ten, but about one magnetic run in fifty ended in another state."}, "notes": ["A learned potential took the relaxation's first steps, and DFT finished it. No distortion of lower symmetry was looked for, except any that an order of spins or orbitals brings, so the crystal may be unstable against one.", "The hull is built from a list of measured and predicted phases of these elements, in the same method. Most of those were relaxed by a learned potential and then loosely by DFT, which in a few left the potential's cell as it was.", "A label such as O1 counts that element's sites, in the structure's order.", "The formation energy is relative to bcc Li, hcp Tm (taken without spin, though weak 5d moments would lower that metal by about 25 meV per atom in r²SCAN with 4f frozen), diamond Si and O₂ molecules.", "A real form can lie above another if it is made at high pressure or temperature. DFT can also misrank two forms, as r²SCAN puts rutile above anatase, and hcp Co above bcc.", "Tm is calculated as trivalent, with its 4f electrons held in the core, so their moment and levels are left out. Its PAW file is pslibrary's, regenerated with an added f projector that was set by agreement with VASP.", "Holding 4f in the core leaves false steps in formation energy from one lanthanide to the next. In our tests against measurement, and relative to La₂O₃, the sesquioxides in plain r²SCAN are bound too weakly by 0.4 eV for each Pr, 0.25 for Nd and 0.1 for Sm, and too strongly by up to 0.1 for Tb to Er and 0.2 for Tm. Gd's and Lu's, with 4f in the valence, are 0.15 and 0.2 too weak on that scale. The steps are smaller in alloys. The energy above the hull mostly cancels these steps. A frozen 4f shell overstates the lanthanides' contraction. In our r²SCAN tests against measured cells, insulators' volumes were typically 2% too large with Pr or Nd and 1 to 2% too small with Dy to Tm, against 0.5% too large with Y, La or Lu. Tm's empty 4f level may really lie below the conduction band, and narrow the gap.", "The gap in r²SCAN is usually too narrow, unless a real 4f level lies inside it."], "caution": "Some of these results are doubtful; see the notes after them.", "structure": {"cell": {"a": 10.71, "b": 6.21, "c": 4.88}, "sites": [["Li", "4a", 0, 0, 0], ["Tm", "4c", 0.2232, 0.25, 0.4761], ["Si", "4c", 0.413, 0.25, 0.9138], ["O", "4c", 0.052, 0.25, 0.7166], ["O", "4c", 0.4037, 0.25, 0.2423], ["O", "8d", 0.1621, 0.5455, 0.2706]], "relaxed_in": "r²SCAN", "before_relaxation": {"source": "a calculated one from the Materials Project", "space_group": "Pnma", "cell": {"a": 10.848, "b": 6.267, "c": 4.939}, "sites": [["Li", "4a", 0, 0, 0], ["Tm", "4c", 0.2232, 0.25, 0.4804], ["Si", "4c", 0.412, 0.25, 0.9174], ["O", "4c", 0.0507, 0.25, 0.7126], ["O", "4c", 0.4022, 0.25, 0.2454], ["O", "8d", 0.163, 0.5454, 0.2739]]}}, "values": {"formation_energy_eV_per_atom": -3.302, "energy_above_hull_meV_per_atom": 9, "band_gap_eV": 5.6, "gap_is_direct": false, "least_direct_gap_eV": 5.65, "density_g_per_cm3": 5.48, "volume_Å3_per_atom": 11.59, "magnetic_order_without_4f_moments": "none", "dimensions_of_bonding": 3, "is_polar": false, "nearest_neighbours_Å": {"Si–O": 1.61, "Li–O": 2.15, "Tm–O": 2.18}, "neighbours": {"Li": "6 O (2 at 2.15, 2 at 2.20 and 2 at 2.25 Å) [LiO₆ octahedron, angles 74 to 106°]", "Tm": "6 O at 2.18 to 2.28 Å [TmO₆ octahedron, angles 68 to 114°]", "Si": "4 O (1 at 1.61, 1 at 1.62 and 2 at 1.66 Å) [SiO₄ tetrahedron, angles 100 to 117°]", "O1": "1 Si at 1.62 Å, 2 Li at 2.15 Å and 1 Tm at 2.18 Å", "O2": "1 Si at 1.61 Å, 1 Tm at 2.25 Å and 2 Li at 2.25 Å", "O3": "1 Si at 1.66 Å, 2 Tm at 2.19 and 2.28 Å and 1 Li at 2.20 Å"}, "shortest_distances_of_other_pairs_Å": {"Li–Si": 2.71, "Tm–Si": 2.95, "Li–Li": 3.11, "Li–Tm": 3.35, "Si–Si": 3.72, "Tm–Tm": 3.99}, "lowest_mixture_of_other_formulas": [{"formula": "Tm2SiO5", "space_group": "C2/c", "share_of_atoms": 0.571, "formation_energy_eV_per_atom": -3.729, "structure_is_by_analogy": true}, {"formula": "Li2SiO3", "space_group": "Cmc2_1", "share_of_atoms": 0.429, "formation_energy_eV_per_atom": -2.734, "structure_is_from": "the Materials Project"}], "energy_above_that_mixture_meV_per_atom": 1}, "notes_on_the_results": {"notes": ["Through its 6 O, Li shares edges with 2 Li, 2 Tm and 2 Si, and corners with 4 Tm and 2 Si. Through its 6 O, Tm shares edges with 2 Li and 1 Si, and corners with 4 Li, 4 Tm (Tm–O–Tm 126°) and 4 Si. Through its 4 O, Si shares edges with 2 Li and 1 Tm, and corners with 2 Li and 4 Tm.", "The crystal lies 9 meV per atom above another structure of this formula, one built by analogy with a form of LiYSiO₄, in space group P2_1/c. That structure has a formation energy of −3.311 eV per atom and 11.4 Å³ per atom, and is listed with 28 atoms in its primitive cell. On its own mesh of k-points, that structure's gap is 5.9 eV in r²SCAN.", "The relaxed crystal is itself among the listed phases, one from the Materials Project, and the Materials Project or the COD lists a sample in its space group.", "No moments survive from a start with parallel spins.", "The band gap is indirect, from the zone-boundary point k = (0.5, 0, 0.5) to Γ. The least direct gap lies at Γ. Here k is in the reciprocal axes of the conventional cell."]}, "run_times": {"relaxation_and_ground_state": ["The learned potential PET-OMat, first guess at the structure, which DFT may not use (28 atoms): 11 s on 4 vCPUs (Intel Xeon).", "Our DFT code, r²SCAN single point (28 atoms, 36 k-points, spin-polarised): 19 s on 4 vCPUs (AMD EPYC).", "Our DFT code, r²SCAN single point (28 atoms, 120 k-points): 10 s on 16 vCPUs (AMD EPYC).", "Our DFT code, r²SCAN relaxation (28 atoms, 36 k-points, 6 steps): 9 s on 16 vCPUs (AMD EPYC).", "Our DFT code, r²SCAN single point with band energies, 2 runs (28 atoms, 36 k-points): 8 s (bands at 18 k-points) and 13 s (bands at 68 k-points) on 16 vCPUs (AMD EPYC).", "Together these used 13 vCPU-minutes."]}}